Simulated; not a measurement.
{"formula": "Ca4ZrN4", "space_group": "P-1", "property": "surface energy and band edges", "of": {"face": "(2 -2 1)", "termination": "Ca4ZrN4, with Ca4ZrN4 at 1.72 Å beneath it as cut"}, "method": {"name": "r²SCAN on a slab, with HSE06 for the band edges that are marked so", "program": "dft", "known_error": "In our tests on ten faces, ionisation energies were on average 0.4 eV off in HSE06 and 0.8 in r²SCAN, and up to 1.1 and 1.7 too low (MgO), and seven faces' affinities 0.3 and 0.4 eV off on average, and up to 0.9 and 1.2; the surface energy is untested."}, "notes": ["The band edges are the crystal's own, and leave out the face's states in the gap.", "The cut breaks 13.5 Ca–N (2.37 to 2.58 Å) and 2.3 Zr–N (2.11 Å) bonds per nm², for the two new faces together.", "The slab is bare and stoichiometric. A learned potential (PET-OMat) chose its cut and starting positions, from which r²SCAN relaxed it, with its middle held. A reconstruction may have been missed.", "The remaining notes are on the crystal's structure and ground state.", "The gap in r²SCAN is typically 20 to 30% too narrow, by our tests."], "caution": "Some of these results are doubtful; see the notes after them.", "values": {"surface_energy_J_per_m2": 1.45, "ionisation_energy_eV": 2.76, "electron_affinity_eV": 1.12, "ionisation_energy_hse06_eV": 3.08, "electron_affinity_hse06_eV": 0.93, "gap_at_face_eV": 0.79, "empty_surface_states_below_conduction_bottom_eV": 0.84, "tensile_surface_stress_averaged_over_directions_N_per_m": 0.1, "outer_atoms_move_out_from_slab_middle_A": {"Ca": {"least": -0.62, "greatest": 0.15}, "N": {"least": -0.93, "greatest": -0.12}, "Zr": -0.06}}, "structure": {"cell": {"a": 6.119, "b": 6.119, "c": 9.286, "alpha": 84.52, "beta": 70.74, "gamma": 68.5}, "sites": [["Ca", "2i", 0.0379, 0.248, 0.4049], ["Ca", "2i", 0.2624, 0.2439, 0.9936], ["Ca", "2i", 0.3137, 0.7291, 0.8049], ["Ca", "2i", 0.4498, 0.263, 0.5743], ["Zr", "2i", 0.1074, 0.7202, 0.2348], ["N", "2i", 0.0761, 0.4883, 0.8019], ["N", "2i", 0.1853, 0.0139, 0.6154], ["N", "2i", 0.303, 0.5138, 0.3792], ["N", "2i", 0.3106, 0.8439, 0.0432]], "relaxed_in": "r²SCAN", "starting_structure": "a calculated one from the Materials Project", "slab": {"atoms": 162, "thickness_A": 15.5, "surface_cell": {"a": 10.12, "b": 17.53, "gamma": 90.9}}}, "ground_state": {"method": "r²SCAN", "program": "dft", "energy_above_hull_meV_per_atom": 0, "magnetic_order": "none"}, "notes_on_the_results": {"notes": ["Relaxing moves N atoms by up to 1.2 Å, so the values are of a face that has rearranged, and may no longer end as it was cut.", "Another cut of this face gives 1.51 J/m²."]}, "run_times": {"this_property": ["The learned potential PET-OMat, first guess at the structure, which DFT may not use (18 atoms): 9 s on 4 vCPUs (AMD EPYC).", "The learned potential PET-OMat, screening and relaxations of candidate slabs, 3 runs (at most 128 atoms): from 90 s (1 face) to 14 min (19 faces) on 16 vCPUs (AMD EPYC), summing to 18 min.", "r²SCAN relaxation in a fixed cell (54 atoms, 6 k-points, cell with vacuum, 6 steps): 32 s on 16 vCPUs (AMD EPYC).", "r²SCAN single point, 2 runs: 16 s (18 atoms, 40 k-points) and 42 s (54 atoms, 8 k-points, cell with vacuum) on 4 vCPUs.", "r²SCAN relaxation in a fixed cell, 10 runs (cell with vacuum): from 53 s (108 atoms, 2 k-points, 6 steps) to 10 min (162 atoms, 12 k-points, 8 steps) on 16 vCPUs (AMD EPYC), summing to 30 min.", "r²SCAN single point, 16 runs: from 13 s (18 atoms, 120 k-points) to 9.1 min (162 atoms, 24 k-points, cell with vacuum) on 16 vCPUs (AMD EPYC), summing to 29 min.", "r²SCAN single point with band energies, 5 runs (cell with vacuum): from 92 s (90 atoms, 8 k-points, bands at 17 k-points) to 12 min (162 atoms, 24 k-points, bands at 14 k-points) on 16 vCPUs (AMD EPYC), summing to 30 min.", "r²SCAN single point with band energies, 2 runs (18 atoms, bands at 1 k-point): 12 s (24 k-points) and 14 s (32 k-points) on 4 vCPUs (AMD EPYC).", "HSE06 single point (18 atoms, 32 k-points): 21 s on 16 vCPUs (AMD EPYC).", "HSE06 single point, 4 runs (cell with vacuum): from 63 s (54 atoms, 4 k-points) to 12 min (108 atoms, 4 k-points) on 16 vCPUs (AMD EPYC), summing to 20 min.", "Together these used 34 vCPU-hours.", "These runs were for 5 cuts of its faces together."]}}